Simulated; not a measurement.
{"formula": "WFeRuZn", "space_group": "F-43m", "property": "magnetic ordering temperature, exchange couplings and magnons", "method": {"name": "r²SCAN linear response, with a classical Monte Carlo", "program": "The DFT code and UppASD 6.0.2"}, "notes": ["The spins are turned slightly, with all the electrons free to relax, and the energy is mapped on E = −Σ J e·e over pairs of unit vectors, so a positive J favours parallel spins.", "The response is on a k-mesh of 864 points, with 92 empty bands and a smearing of 0.1 eV.", "The model leaves out anisotropy, which can hold a collinear order against a small gain.", "The Curie–Weiss temperature is much rougher than an ordering temperature, and can have the wrong sign where couplings compete.", "A coupling's neighbours are the number of such pairs that an atom of its first site has, on average.", "The values leave out spin–orbit coupling.", "The remaining notes are on the crystal's structure and ground state.", "r²SCAN puts the magnetic metals Cr, Fe and Co too low in energy beside many of their compounds, so one that has been made can seem unstable, most of all where that element is among its competing phases.", "r²SCAN can give a metal moments that are too large, or that the real one lacks, and can choose the wrong order."], "caution": "Some of these results are doubtful; see the notes after them.", "values": {"neel_temperature_K": null, "mean_field_temperature_K": null, "curie_weiss_temperature_K": -1290, "model_keeps_the_order": false, "magnon_bandwidth_meV": null, "mean_spins_with_what_they_induce_μB": {"Fe": 1.68}, "chief_couplings": [{"pair": "Fe–Fe", "distance_Å": 4.25, "neighbours": 12, "spins": "67% opposed", "J_meV": -27.2}, {"pair": "Fe–Fe", "distance_Å": 6.01, "neighbours": 4, "spins": "parallel", "J_meV": 7.2}, {"pair": "Fe–Fe", "distance_Å": 6.01, "neighbours": 2, "spins": "parallel", "J_meV": 0.4}, {"pair": "Fe–Fe", "distance_Å": 7.36, "neighbours": 8, "spins": "parallel", "J_meV": -4.0}, {"pair": "Fe–Fe", "distance_Å": 7.36, "neighbours": 16, "spins": "opposed", "J_meV": -0.7}]}, "structure": {"cell": {"a": 6.007}, "sites": [["W", "4a", 0, 0, 0], ["Fe", "4c", 0.25, 0.25, 0.25], ["Ru", "4d", 0.75, 0.75, 0.75], ["Zn", "4b", 0.5, 0.5, 0.5]], "relaxed_in": "r²SCAN", "starting_structure": "a calculated one from the Open Quantum Materials Database"}, "ground_state": {"method": "r²SCAN", "program": "dft", "energy_above_hull_meV_per_atom": 150, "magnetic_order": "antiferromagnetic"}, "notes_on_the_results": {"notes": ["With all its spins parallel, the crystal lies 92 meV per spin above this order in r²SCAN, which is far less than in the model. So its spins don't follow the model, and none of these values can be relied on.", "In this calculation it is a metal. The moment on Ru (0.41 μB) counts as induced, and not as a spin.", "All of one atom's couplings add up to: Fe +137 meV. In such a sum each counts as positive where it favours this order. The model fades them out between 7 and 14 Å, and each sum is of the faded ones, though the chief couplings are given whole. Pairs that the crystal's symmetry relates have different couplings in this order, which no Heisenberg model on a rigid lattice would give. One cause may be that the order strains the cell, so that the pairs' lengths differ from those listed by up to 0.03 Å. The couplings are therefore averaged, and then add up to: Fe +167 meV. In the model, parallel spins lie 250 meV per spin above this order, with the structure held.", "In the model this order is stable against every small turn, so no spiral, canting or other order lies lower. That is for the averaged couplings. With those that were calculated, a small turn lowers this order's energy markedly, so a canted state or another order may lie lower.", "In a classical Monte Carlo (UppASD) it orders at 423 K, against 648 K in mean field. Couplings that oppose this order cancel 43% of those that favour it. The Monte Carlo's figure is sensitive to errors in that share.", "Magnons, by UppASD's linear spin-wave theory without anisotropy: their band is 308 meV wide, and long waves travel at 140 km/s in the fastest direction and 99 in the slowest. The higher magnons would be broadened by the electrons' spin flips.", "Since the couplings that were calculated leave this order far from stable, neither its ordering temperatures nor its magnons count as values.", "The remaining notes are on the crystal's structure and ground state.", "In its magnetic order, a distortion strains the crystal by up to 0.6%, which is averaged out in the structure that is given."]}, "run_times": {"this_property": ["r²SCAN single point (8 atoms, 150 k-points, spin-polarised, light settings): 14 s on 4 vCPUs (Intel Xeon).", "r²SCAN single point with exchange couplings (8 atoms, 864 k-points, spin-polarised): 7.8 min on 16 vCPUs (AMD EPYC).", "UppASD, classical Heisenberg Monte Carlo temperature scan with the model's ground state and spin waves (2 spins and 200 couplings per cell, supercells of some thousands of spins): 35 s on 16 vCPUs (AMD EPYC).", "Together these used 2.2 vCPU-hours."]}}